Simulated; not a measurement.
{"material": "amorphous Al₆₁Zr₃₉ oxide", "nominal_atomic_percent": {"Al": 22.63, "O": 62.89, "Zr": 14.47}, "how_its_cells_were_made": "The learned potential PET-MAD-S 1.6 cooled 6 melts of about 97 atoms (starting temperature 3300 to 3900 K) at 72 to 86 K/ps, with its pressure corrected to DFT's, to 45% of their starting temperature, and then to 300 K in a few ps. VASP, in r²SCAN+rVV10 without spin, then relaxed each glass's atoms and volume at 0 K. Springs kept the hot anions from pairing. So fast a quench leaves more disorder than a real glass has, and the composition may really crystallise or unmix.", "cell": "Number 4 of 6. One cell's values scatter about the glass's.", "atoms_in_the_cell": {"Al": 22, "O": 61, "Zr": 14}, "structure": {"method": "A learned potential's quench, last relaxed in r²SCAN+rVV10 by our DFT code.", "cubic_cell_side_angstrom": 10.361, "positions_angstrom": {"Al": [[5.32, 6.09, 9.72], [9.78, 8.72, 0.76], [8.98, 4.0, 4.36], [7.17, 2.84, 6.94], [1.46, 6.28, 3.95], [6.88, 8.18, 1.1], [3.53, 1.08, 6.39], [5.83, 5.69, 7.09], [1.39, 3.59, 2.92], [7.58, 1.37, 4.89], [9.42, 2.1, 1.82], [3.97, 7.37, 1.8], [3.79, 1.89, 3.83], [6.16, 9.47, 3.37], [3.73, 8.12, 7.25], [7.58, 8.14, 5.94], [9.85, 9.85, 3.75], [2.07, 8.76, 9.75], [3.2, 4.33, 5.6], [7.59, 4.62, 1.46], [6.08, 10.05, 6.92], [6.41, 1.48, 1.88]], "O": [[9.48, 5.6, 4.96], [1.02, 4.75, 9.52], [7.45, 9.01, 7.43], [6.03, 4.77, 0.63], [6.85, 6.21, 8.75], [3.78, 7.9, 5.5], [9.52, 8.59, 2.47], [2.24, 4.58, 7.04], [4.64, 8.52, 3.08], [6.96, 7.84, 3.08], [4.64, 6.81, 8.0], [2.68, 7.43, 0.44], [2.41, 4.5, 1.74], [6.28, 9.15, 5.21], [3.15, 10.12, 10.05], [0.49, 2.62, 0.83], [4.64, 5.85, 2.66], [9.2, 0.68, 4.99], [2.6, 10.0, 2.3], [2.01, 4.63, 4.3], [4.62, 5.33, 5.62], [9.18, 4.63, 8.05], [8.89, 4.55, 0.23], [8.86, 1.38, 10.33], [3.09, 2.38, 0.13], [9.75, 7.06, 7.55], [3.77, 2.06, 7.92], [0.7, 9.7, 0.07], [10.29, 3.36, 5.8], [0.91, 9.27, 4.63], [7.95, 6.64, 1.1], [6.78, 6.58, 5.82], [10.03, 3.28, 3.14], [8.58, 2.04, 7.8], [5.57, 2.08, 0.42], [6.11, 4.02, 7.5], [3.61, 2.66, 5.4], [7.87, 4.99, 3.17], [2.32, 2.12, 2.91], [4.34, 9.87, 7.29], [5.31, 7.48, 0.53], [2.52, 7.31, 3.05], [1.83, 0.61, 6.33], [10.21, 0.64, 2.4], [9.92, 10.05, 7.62], [6.31, 9.92, 1.54], [5.03, 2.5, 2.78], [6.33, 0.43, 8.68], [8.22, 8.87, 10.28], [3.88, 4.92, 9.8], [0.92, 2.38, 8.34], [9.03, 8.28, 4.99], [4.02, 0.37, 4.69], [6.47, 1.28, 6.27], [7.75, 3.09, 5.23], [10.35, 7.23, 10.33], [6.87, 0.73, 3.49], [2.1, 8.33, 8.0], [7.74, 2.71, 1.89], [1.25, 6.82, 5.63], [0.29, 6.04, 2.6]], "Zr": [[1.75, 0.92, 1.12], [4.4, 3.8, 1.26], [8.78, 6.81, 3.32], [8.73, 6.24, 9.33], [4.56, 1.0, 9.45], [2.83, 9.17, 4.05], [5.22, 6.82, 4.34], [0.43, 8.49, 6.59], [8.3, 0.07, 8.89], [0.11, 1.51, 6.6], [9.7, 3.07, 9.42], [1.34, 5.92, 0.76], [0.22, 5.21, 6.65], [2.61, 3.61, 8.82]]}}, "density": {"method": "The volume that VASP's r²SCAN+rVV10 gave after the learned potential's quench.", "known_error": "It was 4% from the measured density (root mean square) in 45 oxide glasses and dense films.", "g_per_cm3": 4.25}, "thermal_conductivity": {"method": "Calculated by the harmonic theory of Allen and Feldman, in r²SCAN+rVV10 without spin, by our plane-wave PAW DFT code. That relaxed the cell's atoms again at its volume, to 0.003 eV/Å, and found its force constants by perturbation theory, at 500 eV and Γ. They were interpolated to 4×4×4 wavevectors, with the long-ranged forces of the Born charges. A mode's diffusivity sums its couplings to the others by the heat flux, and we gave that sum's delta function a Gaussian's standard deviation of 1.4 meV, which is four spacings of the lower half of the modes. The modes have Bose–Einstein statistics, and the structure is frozen at every temperature. Anharmonicity, the long free paths of sound waves, any electrons' heat and a film's interfaces are left out.", "known_error": "It usually reads low, and it failed its check on films. For about 55 bulk oxide glasses at room temperature, it gave a median 0.8 of the measured value, and 0.65 to 1.1 for eight in ten. About a quarter of those were measured as diffusivities, which we multiplied by our own heat capacities. For 19 oxide and nitride films the median was 0.8 too, but that range was 0.5 to 1.6, and it predicted the changes between one laboratory's films no better than assuming none. In–Zn and In–Ga–Zn oxides read 0.45 to 0.75, and no oxide of Hf or Zr could be checked. Other temperatures are nearly unchecked, and the cold values can be much lower still, as Si₃N₄'s was at 100 K.", "at_300_k_w_per_m_k": 1.16, "along_x_y_and_z_at_300_k_w_per_m_k": [1.08, 1.24, 1.17], "by_temperature_w_per_m_k": {"100 K": 0.487, "150 K": 0.734, "200 K": 0.921, "250 K": 1.06, "300 K": 1.16, "400 K": 1.29, "500 K": 1.36, "600 K": 1.41}}, "dielectric_response": {"method": "Perturbation theory in r²SCAN+rVV10 by our DFT code, on a shifted 2×2×2 mesh, with the ions' part from the harmonic modes at Γ. One soft mode can dominate that part in a cell.", "known_error": "These weren't themselves checked against measurements. In 356 oxide cells both constants were a median 2% above those of a method in VASP, whose static constant erred by about 25% against measured oxides. That one was 1.6 to 1.8 times too high for five of nine films with much La or Zr, and only 0.4 to 0.6 of the four highest measured constants, those of Nb₂O₅, SrTa₂O₆, LaLuO₃ and a bismuth borate.", "electronic_dielectric_constant": 3.65, "static_dielectric_constant": 15.6, "mean_born_charges_e": {"Al": 2.92, "O": -2.18, "Zr": 4.91}}, "run_times": ["r²SCAN+rVV10 relaxation, perturbation theory with a field and Allen–Feldman sums in our DFT code (97 atoms): 358 s on 16 vCPUs (AMD EPYC)."]}